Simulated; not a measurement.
{"formula": "V0.5Rh1.5O3", "space_group": "R-3c", "property": "random alloy", "of": {"alloy": "(V1-xRhx)2O3", "x": 0.75}, "method": {"name": "r²SCAN+U (U = 1 eV on V) on a special quasirandom cell of 60 atoms, at 0 K and without the entropy of mixing; the gap is HSE06's without spin–orbit coupling, from that cell's highest filled level to its lowest empty one", "program": "The DFT code, and icet 4.0 for the arrangement", "known_error": "In our tests on seven magnetic oxides of Ti or V, HSE06's gap was 0.9 to 2.2 eV wider than the measured one."}, "notes": ["The gap is that of one small arrangement, whose outermost levels may lie on a few atoms, so it can differ in a larger cell.", "r²SCAN+U can choose the wrong magnetic order for an end member, or give one to a crystal that really has none.", "The distances are means over each shared site's 6 nearest atoms.", "The formation energy is relative to fcc Rh, V's fitted energy and O₂'s fitted energy."], "values": {"band_gap_eV": 2.52, "mixing_energy_meV_per_atom": 1.0, "interaction_parameter_eV_per_shared_site": 0.013, "formation_energy_eV_per_atom": -1.36, "net_spin_moment_μB_per_atom": 0.0, "mean_sizes_of_spin_moments_in_atomic_spheres_μB": {"V": 1.48}, "density_g_per_cm3": 7.23, "volume_Å3_per_atom": 10.46, "volume_above_vegards_law_percent": -0.1, "mean_nearest_neighbour_distances_Å": {"V–O": 2.03, "Rh–O": 2.05}}, "structure": {"cell": {"a": 5.124, "c": 13.805}, "sites": [[{"V": 0.25, "Rh": 0.75}, "12c", 0, 0, 0.1523], ["O", "18e", 0.3051, 0, 0.25]], "relaxed_in": "r²SCAN+U", "starting_structure": "one between the relaxed V2O3 and Rh2O3, both begun in the structure of V2O3, which is a measured one from the Crystallography Open Database"}, "ground_state": {"method": "r²SCAN+U", "program": "dft", "energy_above_hull_meV_per_atom": 39}, "notes_on_the_results": {"notes": ["Among measured and predicted phases the hull is of RhVO4 (Cmcm), Rh2O3 (Pbcn) and Rh, and lies 38 meV per atom below the end members in this structure, from which the mixing energy is taken.", "The cell's spins were started in the antiferromagnetic order that was found for V2O3, with its ions' orbitals filled as in the end members. No other start was tried, so a lower state may exist, and a real alloy's spins may be disordered. The mixing energy is taken from each end member's own lowest state, which for Rh2O3 has no moments.", "The structure is the supercell's average, in V2O3's symmetry, and the atoms lie up to 0.07 Å from its sites. A learned potential took the relaxation's first steps, and DFT finished it."]}, "run_times": {"this_property": ["r²SCAN+U single point, 13 runs: from 5 s (10 atoms, 320 k-points, light settings) to 16 s (10 atoms, 108 k-points, spin-polarised) on 4 vCPUs, summing to 2.4 min.", "r²SCAN+U single point, 12 runs (spin-polarised): from 6 s (20 atoms, 200 k-points, light settings) to 26 s (20 atoms, 160 k-points, light settings) on 16 vCPUs, summing to 2.5 min.", "r²SCAN+U search for the lowest filling of the orbitals, 3 runs (spin-polarised, light settings): from 11 s (20 atoms, 18 k-points) to 63 s (10 atoms, 3×3×3 k-mesh) on 4 vCPUs, summing to 97 s.", "r²SCAN+U relaxation (10 atoms, 432 k-points, spin-polarised, 5 steps): 16 s on 4 vCPUs (Intel Xeon 6975P-C).", "r²SCAN+U relaxation, 4 runs (spin-polarised): from 18 s (20 atoms, 90 k-points, 10 steps) to 31 s (20 atoms, 90 k-points, 12 steps) on 16 vCPUs (AMD EPYC), summing to 98 s.", "r²SCAN+U single point with band energies, 5 runs (20 atoms, 200 k-points, spin-polarised): from 7 s (bands at 8 k-points) to 27 s (bands at 198 k-points) on 16 vCPUs (AMD EPYC), summing to 78 s.", "The learned potential PET-MAD, first guess at the structure, which DFT may not use (20 atoms): 9 s on 4 vCPUs (AMD EPYC).", "r²SCAN single point, 3 runs: from 18 s (10 atoms, 384 k-points) to 34 s (20 atoms, 60 k-points, spin-polarised) on 4 vCPUs (Intel Xeon), summing to 83 s.", "r²SCAN single point, 3 runs (20 atoms): from 10 s (192 k-points) to 13 s (200 k-points) on 16 vCPUs (Intel Xeon), summing to 35 s.", "r²SCAN relaxation, 2 runs (20 atoms): 6 s (48 k-points, 2 steps) and 11 s (90 k-points, 6 steps) on 16 vCPUs (Intel Xeon).", "r²SCAN relaxation (20 atoms, 36 k-points, 7 steps): 26 s on 4 vCPUs (Intel Xeon).", "r²SCAN single point with band energies (10 atoms, 384 k-points, bands at 340 k-points): 12 s on 16 vCPUs (Intel Xeon).", "r²SCAN single point with band energies, 2 runs (10 atoms, 384 k-points): 18 s (bands at 34 k-points) and 24 s (bands at 62 k-points) on 4 vCPUs (Intel Xeon).", "The learned potential PET-OMat, relaxations of the shaken end members, with the choice of their supercell (60 atoms): 24 s on 4 vCPUs (AMD EPYC).", "icet and the learned potential PET-OMat, search for a special quasirandom structure, and its relaxation to start DFT from (60 atoms): 26 s on 4 vCPUs (AMD EPYC).", "r²SCAN+U relaxation (60 atoms, 36 k-points, spin-polarised, 5 steps): 6.2 min on 16 vCPUs (Intel Xeon).", "r²SCAN+U single point (60 atoms, 60 k-points, spin-polarised): 5.0 min on 16 vCPUs (Intel Xeon).", "r²SCAN+U single point with band energies, 3 runs (60 atoms, 60 k-points, spin-polarised): from 5.6 min (bands at 15 k-points) to 12 min (bands at 96 k-points) on 16 vCPUs (Intel Xeon), summing to 23 min.", "HSE06 single point with band energies (60 atoms, 8 k-points, bands at 3 k-points, spin-polarised): 4.8 min on 32 vCPUs (Intel Xeon).", "Together these used 14 vCPU-hours.", "Its runs, timed or not, include those on its pure end members."]}}